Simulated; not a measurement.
{"material": "amorphous SiO₂/largely crystalline HfO₂ with an oxide layer of 75% Ho and 25% U", "family": "dipole layers between amorphous silica and largely crystalline hafnia", "design": {"dopant": "U", "codopant": "Ho", "share": 75}, "added_cations_1e14_per_cm2": {"Ho": 5.44, "U": 1.81}, "method": "Learned potentials made this structure. NEP89 quenched the two films, and PET-MAD relaxed them, and then, with every mass set to 25 u, melted the middle of the stack at 5000 K, held it at 3200 K for 4.5 ps, cooled it to 1400 K in 9 ps and then to 100 K, and relaxed it. r²SCAN in our DFT code at 500 eV (PAW, Γ point, dipole correction) then relaxed it for up to 12 steps, towards 0.12 eV/Å. Atoms tagged 0 stayed where the potentials put them, and those tagged 2 moved as one body. The undoped stacks' and crystalline oxides' values were calculated beforehand in our DFT code, with the same PAW files. A threshold shift is the vacuum step of a blank, which is the same stack with a layer of HfO₂, less this stack's. The learned potential is poor for open 4f shells, so it melted Y in place of Ho, and only the DFT relaxation tells the two apart. There Ho is trivalent, with its 4f electrons held in the core, so their levels are left out of the gap.", "check_against_measurements": "This method missed its check: for six elements, differences between mean shifts were 0.32 V off, where 0.25 was allowed and predicting no change gives 0.44. That supports a large change's direction, and not its size. The other quantities are unchecked. No measured shift was compared for Ho. No measured shift was compared for U.", "limits": "There is no silicon channel, gate metal or fixed charge, and the layer was put at the interface by hand. The potentials have no explicit long-range electrostatics. PET-MAD's energies favour large dipoles more than r²SCAN's do, so it probably exaggerates differences between layers. The slab's free faces can set its gap. The melt's height is fixed by an assumed volume for each oxide, which the added thickness mostly repeats.", "note": "This is one small glass. Its step scatters from glass to glass by 0.6 to 1.2 V, depending on the layer, so only the mean of many is a prediction. A state's shares are as our DFT code divides it among the atoms, and another division would give other shares.", "caution": "Some of these results are doubtful; see the notes after them.", "zero_of_the_shifts": "The blank only adds HfO₂ to HfO₂, which should shift nothing, yet its vacuum step lies 0.26 ± 0.05 V from that of the stack with no layer, for an unknown cause. So the zero of these shifts is unsure by about that much, and those from the blank were mostly more negative than the measured ones. This layer's mean shift is negative from the blank and positive from the stack with no layer, so the calculation doesn't show which way it moves a threshold.", "threshold_shift_of_all_cells_V": {"mean": -0.225, "standard_error": 0.073, "cells": 126, "mean_from_the_stack_with_no_layer": 0.042}, "r2SCAN": {"vacuum_step_hafnia_less_silica_eV": -0.799, "slab_gap_eV": 1.869, "highest_filled_state_shares": {"Si": 0.0, "O": 0.95, "Hf": 0.04, "Ho": 0.0, "U": 0.0}, "lowest_empty_state_shares": {"Si": 0.0, "O": 0.13, "Hf": 0.01, "Ho": 0.01, "U": 0.85}, "threshold_shift_V": -0.163, "largest_force_left_eV_per_angstrom": 1.841, "dopants": {"Ho": {"effective_coordination_number": 4.75, "oxygen_bond_angstrom": 2.214, "share_of_its_oxygens_on_Si": 0.52, "share_of_its_oxygens_on_Hf": 0.6}, "U": {"effective_coordination_number": 3.52, "oxygen_bond_angstrom": 1.939, "share_of_its_oxygens_on_Si": 0.0, "share_of_its_oxygens_on_Hf": 0.62}}, "Si_O_Si_bridges": 40, "oxygens_on_one_Si": 16, "O_O_bonds": 0}, "structure_from_the_learned_potentials": {"cell_angstrom": [10.5, 10.5, 29.0], "elements": "Si O Si O O Si Si O Si O O O O Si O Si O O O O Si O Si O O Si Si Si O O O O Si O O Si O O O Si O O O Si O Si O O O O O O O Si Si O O O O O O O Si Si Si O Si O O Si O O Hf Hf Hf Hf Hf O O O Hf Hf O Hf Hf O O O O O O Hf O O O O O O Hf Hf O Hf O O O O O O Hf O O O Hf O Hf O Hf Hf O O O O O Hf O Hf O O O O O Hf Hf O Hf Hf O O O O O O O O Ho O Ho U O Ho Ho O O Ho O U O O O O O O O O O Ho O", "tags": "11110010100100000000010111100001010100101010001010110011000111111111001122212222211122112112121211111212111212122212112122121212122112212111212211111111111111111111111", "positions_angstrom": [[7.951, 5.235, 8.435], [7.773, 5.915, 11.946], [3.36, 2.808, 10.763], [1.308, 8.989, 12.232], [0.617, 8.298, 5.493], [5.634, 7.336, 8.173], [1.778, 6.149, 15.632], [6.863, 6.361, 8.623], [10.373, 8.92, 11.576], [8.092, 10.269, 7.569], [0.619, 5.64, 5.628], [4.903, 7.835, 9.528], [3.835, 1.949, 5.002], [0.667, 4.243, 6.458], [4.625, 6.351, 7.347], [8.202, 0.136, 5.974], [4.425, 3.103, 7.244], [7.179, 9.641, 5.162], [0.771, 4.534, 8.057], [8.822, 2.155, 8.203], [4.677, 1.736, 8.082], [2.97, 4.704, 13.024], [8.435, 2.931, 6.836], [2.474, 8.788, 9.511], [2.853, 1.752, 15.448], [6.772, 2.324, 13.127], [4.049, 5.356, 11.944], [1.352, 7.004, 6.088], [7.817, 1.752, 5.851], [5.42, 7.312, 5.001], [9.778, 3.491, 6.136], [10.37, 8.866, 9.945], [3.579, 0.453, 5.645], [9.741, 4.05, 11.955], [2.006, 3.444, 6.026], [3.578, 8.045, 10.459], [9.753, 10.49, 5.494], [1.272, 7.04, 7.722], [3.137, 6.525, 11.098], [5.799, 8.831, 5.567], [3.516, 1.662, 11.896], [2.869, 7.014, 5.54], [5.141, 6.161, 12.764], [7.788, 0.97, 8.617], [6.238, 1.427, 8.406], [0.658, 9.84, 5.99], [8.206, 4.442, 9.82], [2.009, 0.063, 5.436], [9.283, 6.058, 8.025], [0.725, 9.852, 7.599], [7.879, 0.446, 10.147], [9.419, 10.235, 12.006], [3.978, 0.544, 7.223], [3.627, 3.347, 5.848], [8.064, 7.396, 12.527], [1.197, 0.541, 10.085], [5.976, 8.555, 7.16], [4.214, 4.76, 5.249], [7.401, 4.099, 7.359], [9.665, 7.582, 12.196], [7.324, 8.71, 11.804], [3.838, 2.018, 9.427], [8.247, 4.454, 11.429], [0.328, 6.008, 8.588], [7.815, 10.27, 11.628], [10.0, 10.26, 15.45], [1.112, 9.673, 9.204], [7.816, 7.435, 14.115], [4.566, 9.791, 5.084], [4.319, 6.324, 5.744], [4.369, 4.117, 10.934], [0.468, 6.128, 10.15], [6.921, 4.471, 22.467], [9.508, 2.718, 23.566], [4.258, 9.72, 23.559], [2.597, 0.036, 12.559], [9.51, 9.718, 23.563], [8.361, 0.972, 23.991], [5.512, 6.219, 21.983], [2.79, 6.22, 22.178], [1.674, 4.471, 22.47], [5.251, 6.076, 19.821], [5.274, 2.678, 13.576], [0.693, 2.612, 19.584], [9.507, 6.217, 23.565], [5.552, 4.474, 23.942], [1.623, 8.102, 20.376], [4.916, 3.616, 16.207], [0.302, 7.973, 23.932], [8.926, 9.677, 19.801], [3.497, 9.98, 14.224], [1.674, 7.971, 22.462], [2.811, 7.277, 15.134], [8.36, 4.471, 23.994], [5.463, 8.846, 15.538], [0.301, 4.466, 23.94], [4.352, 9.427, 18.109], [1.465, 0.932, 20.388], [5.577, 9.865, 19.685], [3.702, 3.32, 14.618], [4.488, 4.163, 19.359], [6.923, 7.966, 22.464], [7.672, 2.564, 14.438], [2.787, 2.723, 22.182], [6.896, 0.942, 20.331], [6.752, 6.216, 18.483], [6.472, 7.996, 20.254], [0.263, 2.713, 21.984], [5.493, 2.584, 19.924], [8.042, 6.217, 22.172], [6.768, 4.456, 20.387], [5.508, 2.729, 21.982], [6.924, 0.971, 22.464], [2.787, 9.722, 22.17], [0.409, 9.713, 19.807], [5.55, 0.972, 23.931], [8.353, 0.988, 18.745], [8.312, 7.877, 18.795], [8.361, 7.964, 23.991], [1.395, 4.527, 20.008], [8.037, 2.723, 22.177], [3.111, 7.975, 23.989], [9.208, 2.904, 19.319], [4.258, 2.722, 23.568], [3.432, 6.415, 19.088], [1.672, 0.971, 22.464], [5.684, 0.879, 16.116], [3.111, 0.969, 23.99], [10.383, 0.762, 18.418], [0.26, 9.722, 21.978], [5.552, 7.971, 23.935], [6.786, 2.71, 16.239], [8.011, 4.546, 18.739], [3.11, 4.474, 23.999], [4.259, 6.221, 23.568], [1.068, 6.515, 19.272], [5.51, 9.717, 21.975], [4.398, 1.017, 19.67], [8.36, 7.872, 16.824], [8.215, 1.213, 16.773], [0.267, 6.216, 21.985], [1.815, 3.384, 10.889], [0.301, 0.966, 23.938], [8.034, 9.718, 22.182], [8.884, 6.192, 15.596], [2.58, 4.71, 15.616], [1.005, 5.41, 12.006], [0.615, 1.195, 16.012], [1.65, 2.734, 17.879], [3.026, 4.408, 17.78], [0.208, 1.958, 11.419], [0.402, 6.073, 14.753], [3.929, 8.94, 11.771], [7.472, 9.721, 15.952], [6.802, 2.672, 18.36], [3.958, 10.241, 16.299], [1.985, 10.144, 16.728], [10.419, 8.12, 18.59], [1.406, 6.115, 17.28], [7.266, 3.254, 11.894], [9.377, 5.968, 19.108], [0.03, 2.849, 15.557], [7.042, 9.772, 18.21], [7.979, 4.432, 16.685], [6.99, 0.737, 12.635], [4.425, 7.907, 13.848], [1.094, 1.202, 13.169]]}, "structure_after_r2SCAN": {"cell_angstrom": [10.5, 10.5, 29.0], "elements": "Si O Si O O Si Si O Si O O O O Si O Si O O O O Si O Si O O Si Si Si O O O O Si O O Si O O O Si O O O Si O Si O O O O O O O Si Si O O O O O O O Si Si Si O Si O O Si O O Hf Hf Hf Hf Hf O O O Hf Hf O Hf Hf O O O O O O Hf O O O O O O Hf Hf O Hf O O O O O O Hf O O O Hf O Hf O Hf Hf O O O O O Hf O Hf O O O O O Hf Hf O Hf Hf O O O O O O O O Ho O Ho U O Ho Ho O O Ho O U O O O O O O O O O Ho O", "tags": "11110010100100000000010111100001010100101010001010110011000111111111001122212222211122112112121211111212111212122212112122121212122112212111212211111111111111111111111", "positions_angstrom": [[8.0, 5.299, 8.325], [7.932, 5.79, 11.816], [3.524, 2.889, 10.758], [1.375, 9.13, 12.253], [0.617, 8.298, 5.493], [5.634, 7.336, 8.173], [2.153, 6.161, 15.072], [6.863, 6.361, 8.623], [10.44, 8.931, 11.626], [8.092, 10.269, 7.569], [0.619, 5.64, 5.628], [4.957, 7.934, 9.494], [3.835, 1.949, 5.002], [0.667, 4.243, 6.458], [4.625, 6.351, 7.347], [8.202, 0.136, 5.974], [4.425, 3.103, 7.244], [7.179, 9.641, 5.162], [0.771, 4.534, 8.057], [8.822, 2.155, 8.203], [4.677, 1.736, 8.082], [3.317, 4.824, 12.726], [8.435, 2.931, 6.836], [2.503, 8.894, 9.444], [3.316, 1.831, 15.053], [7.16, 2.227, 12.773], [4.265, 5.549, 11.604], [1.352, 7.004, 6.088], [7.817, 1.752, 5.851], [5.42, 7.312, 5.001], [9.778, 3.491, 6.136], [10.424, 8.909, 9.998], [3.579, 0.453, 5.645], [9.97, 4.09, 11.86], [2.006, 3.444, 6.026], [3.612, 8.166, 10.362], [9.753, 10.49, 5.494], [1.272, 7.04, 7.722], [3.154, 6.63, 10.882], [5.799, 8.831, 5.567], [3.721, 1.919, 12.087], [2.869, 7.014, 5.54], [5.399, 6.479, 12.206], [7.788, 0.97, 8.617], [6.238, 1.427, 8.406], [0.658, 9.84, 5.99], [8.499, 4.517, 9.639], [2.009, 0.063, 5.436], [9.304, 6.153, 7.89], [0.725, 9.852, 7.599], [8.045, 0.446, 10.095], [9.413, 10.181, 12.088], [3.978, 0.544, 7.223], [3.627, 3.347, 5.848], [8.028, 7.34, 12.26], [1.198, 0.634, 9.987], [5.976, 8.555, 7.16], [4.214, 4.76, 5.249], [7.401, 4.099, 7.359], [9.685, 7.595, 12.24], [7.381, 8.622, 11.427], [3.909, 1.937, 9.495], [8.512, 4.404, 11.223], [0.314, 6.021, 8.565], [7.882, 10.18, 11.489], [10.877, 10.21, 15.175], [1.111, 9.732, 9.187], [7.617, 7.516, 13.804], [4.566, 9.791, 5.084], [4.319, 6.324, 5.744], [4.526, 4.227, 10.651], [0.439, 6.146, 10.129], [7.667, 4.901, 21.747], [10.254, 3.148, 22.845], [5.004, 10.15, 22.838], [2.795, 0.09, 12.584], [10.256, 10.147, 22.843], [9.107, 1.401, 23.271], [6.258, 6.648, 21.262], [3.536, 6.65, 21.458], [2.42, 4.901, 21.749], [5.907, 6.493, 19.111], [5.92, 2.985, 13.429], [1.376, 3.059, 18.964], [10.253, 6.646, 22.845], [6.298, 4.903, 23.222], [2.367, 8.54, 19.665], [5.34, 3.974, 15.718], [1.048, 8.402, 23.211], [9.717, 10.157, 19.038], [3.596, 9.934, 14.182], [2.42, 8.401, 21.742], [3.281, 7.152, 14.528], [9.106, 4.901, 23.273], [5.826, 9.308, 15.272], [1.047, 4.896, 23.219], [5.038, 9.427, 17.792], [2.193, 1.357, 19.687], [6.305, 10.204, 19.071], [4.068, 3.43, 14.193], [5.174, 4.588, 18.792], [7.669, 8.395, 21.743], [8.264, 2.302, 13.93], [3.533, 3.152, 21.461], [7.574, 1.388, 19.65], [7.339, 6.59, 17.718], [7.318, 8.38, 19.575], [1.009, 3.143, 21.263], [6.157, 2.964, 19.193], [8.788, 6.646, 21.451], [7.49, 4.849, 19.653], [6.255, 3.158, 21.262], [7.671, 1.4, 21.743], [3.533, 10.151, 21.45], [1.243, 10.142, 18.995], [6.296, 1.402, 23.21], [9.04, 1.417, 18.107], [9.044, 8.298, 18.115], [9.107, 8.393, 23.271], [2.068, 4.966, 19.448], [8.783, 3.152, 21.457], [3.857, 8.404, 23.268], [9.86, 3.354, 18.578], [5.004, 3.152, 22.848], [4.047, 6.787, 18.421], [2.418, 1.4, 21.744], [6.176, 1.253, 15.76], [3.857, 1.399, 23.269], [11.062, 1.305, 17.715], [1.006, 10.152, 21.258], [6.298, 8.401, 23.214], [7.199, 3.088, 15.554], [8.632, 4.937, 17.993], [3.856, 4.904, 23.278], [5.006, 6.651, 22.847], [1.767, 6.899, 18.683], [6.256, 10.146, 21.255], [5.192, 1.383, 18.542], [8.95, 8.309, 16.137], [8.953, 1.467, 16.118], [1.013, 6.646, 21.264], [1.96, 3.404, 10.862], [1.047, 1.395, 23.217], [8.78, 10.148, 21.461], [9.226, 6.579, 14.957], [2.844, 4.681, 15.158], [1.241, 5.423, 11.92], [0.832, 1.458, 15.392], [2.599, 3.138, 17.515], [3.717, 4.845, 17.215], [0.328, 2.046, 11.313], [0.786, 6.112, 14.164], [4.003, 9.084, 11.656], [7.832, 10.115, 15.433], [7.44, 3.051, 17.605], [4.436, 10.683, 16.262], [2.708, 10.443, 17.006], [11.101, 8.467, 17.937], [1.913, 6.345, 16.698], [7.657, 3.024, 11.456], [9.964, 6.362, 18.372], [0.642, 3.2, 15.283], [7.709, 10.165, 17.593], [8.46, 4.766, 15.878], [6.949, 0.605, 12.444], [4.907, 8.139, 13.651], [1.211, 1.327, 13.09]]}, "notes_on_the_results": {"known_limit": "Where our DFT code holds a lanthanide's 4f shell in the core, it uses pslibrary's PAW files with an added f projector. That projector was set by agreement with VASP, so a repeat in VASP isn't wholly independent. "}, "run_times": ["melt and quench of 2 cells with the learned potential PET-MAD, 64 runs (167 atoms): 2,405 to 5,706 s each on 4 vCPUs (AMD EPYC, Intel Xeon).", "r²SCAN relaxation in our DFT code, 128 runs (167 atoms): 357 to 2,439 s each on 16 vCPUs (AMD EPYC, Intel Xeon).", "HSE06 single point in our DFT code, 4 runs (167 atoms): 671 to 1,507 s each on 16 vCPUs (AMD EPYC, Intel Xeon)."]}